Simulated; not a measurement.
{"formula": "Mn3Cr(PO4)4", "space_group": "Pm", "property": "band gap and magnetic moments under pressure", "method": {"name": "r²SCAN+U (U = 1.7 eV on Mn and 1 eV on Cr), from cells of slightly less and more volume with the shape and atoms relaxed, at 0 K", "program": "dft", "known_error": "In our tests of r²SCAN on nine mostly stiff crystals without moments, the gap's dE/d ln V was on average 1.0 eV from the measured one and its dE/dP 7 meV per GPa, though a soft crystal's error per GPa can be many times that, and those tests say nothing of a magnet's slopes."}, "notes": ["The remaining notes are on the crystal's structure and ground state.", "In our tests on oxides, the gap in r²SCAN with a U missed measured ones by 0.5 eV on average, and was about as often too wide as too narrow.", "r²SCAN+U can choose the wrong magnetic order, or give one to a crystal that really has none."], "caution": "Some of these results are doubtful; see the notes after them.", "values": {"gap_slope_with_pressure_meV_per_GPa": null, "gap_slope_with_log_volume_eV": null, "least_direct_gap_slope_with_log_volume_eV": 0.58, "log_moment_slope_with_log_volume": 0.13, "hydrostatic_bulk_modulus_GPa": 63.6}, "structure": {"cell": {"a": 4.769, "b": 5.852, "c": 9.665, "beta": 90.91}, "sites": [["Mn", "1a", 0, 0, 0], ["Mn", "1a", 0.338, 0, 0.4948], ["Mn", "1b", 0.4971, 0.5, 0.9334], ["Cr", "1b", 0.8627, 0.5, 0.441], ["P", "1a", 0.5194, 0, 0.8108], ["P", "1a", 0.8077, 0, 0.3094], ["P", "1b", 0.0307, 0.5, 0.1226], ["P", "1b", 0.3088, 0.5, 0.6231], ["O", "1a", 0.1268, 0, 0.3333], ["O", "1a", 0.2041, 0, 0.8362], ["O", "1a", 0.5638, 0, 0.6543], ["O", "1a", 0.7589, 0, 0.153], ["O", "1b", 0.0867, 0.5, 0.2772], ["O", "1b", 0.2509, 0.5, 0.7773], ["O", "1b", 0.6198, 0.5, 0.5995], ["O", "1b", 0.7131, 0.5, 0.0955], ["O", "2c", 0.1753, 0.2952, 0.0507], ["O", "2c", 0.1502, 0.2985, 0.5479], ["O", "2c", 0.6703, 0.2051, 0.8799], ["O", "2c", 0.6654, 0.2077, 0.3801]], "relaxed_in": "r²SCAN+U (U = 1.7 eV on Mn and 1 eV on Cr)", "starting_structure": "a calculated one from the Materials Project"}, "ground_state": {"method": "r²SCAN+U", "program": "dft", "energy_above_hull_meV_per_atom": 23, "band_gap_eV": 1.3, "magnetic_order": "ferrimagnetic"}, "notes_on_the_results": {"notes": ["With 2% less and more volume (steps of 0.02 in ln V), and the shape and atoms relaxed, in the same magnetic order, the pressure changes by +1.34 and −1.21 GPa, which is a bulk modulus of 63.6 GPa. Each 1% of volume changes a by 0.36%, b by 0.33% and c by 0.31%, and the angles too.", "The r²SCAN+U gap changes by −24 meV when squeezed and by +13 meV when stretched. Those make no single slope, as the top of the valence bands moves to another k-point when stretched. The squeezed side alone gives a dE/d ln V of 1.19 eV and the stretched side 0.63, and neither counts as a result.", "The least direct gap changes by −13 meV when squeezed and by +10 meV when stretched, so its dE/d ln V is 0.58 eV and its dE/dP is −9.2 meV per GPa.", "The integral of the spin density's size, which is 0.64 μB per atom, changes by −0.26% when squeezed and by +0.28% when stretched, so d ln m/d ln V is 0.13. The net moment doesn't change.", "Its elastic constants didn't settle whether the structure is mechanically stable, and these results are for it with its symmetry kept.", "A slope of under 1 eV in the volume is within the method's error, so even its sign is unsure.", "The remaining notes are on the crystal's structure and ground state.", "In rougher runs, whose k-points may differ, another magnetic order lies only 2.3 meV per Mn or Cr atom above the one that is given, and has a gap in r²SCAN+U that is about 0.4 eV narrower."]}, "run_times": {"this_property": ["r²SCAN+U relaxation in a fixed cell, 7 runs (24 atoms, 144 k-points, spin-polarised): from 46 s (2 steps) to 2.0 min (6 steps) on 16 vCPUs (AMD EPYC), summing to 11 min.", "r²SCAN+U single point with band energies, 3 runs (24 atoms, 144 k-points, spin-polarised): from 37 s (bands at 43 k-points) to 64 s (bands at 63 k-points) on 16 vCPUs (AMD EPYC), summing to 2.6 min.", "Together these used 3.6 vCPU-hours."]}}